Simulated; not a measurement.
{"film": "amorphous In–Ga–Zn oxide (In:Ga:Zn = 2:3:1)", "defect": "one H in an oxygen vacancy", "method": "Plane-wave PAW DFT in VASP 6.6.1, with the potentials In_d, Ga_d_GW, Zn, O and H, at 450 eV, in a periodic amorphous cell of about 72 metal atoms, made self-consistent at the one k-point (¼, ¼, ¼). Each run begins with a rough one in PBEsol, which in a charged cell gives a BRMIX warning, as it starts from neutral atoms. Every run is a single point at a structure that r²SCAN relaxed in our DFT code, in a cell that a learned potential had quenched. A defect's structure is a minimum from a search about one site. It needn't be the lowest there, nor its charge the stable one. The cell has one defect for about 100 O, and a uniform background cancels any charge. Its O are matched to the perfect film's by the least movement, which also names any vacant site, and a distance from the defect is from the nearest of that site and its H. r²SCAN and LAK are meta-GGAs, and HSE06 is a screened hybrid. A quadrupole coupling, as NMR sees it, is C_Q = eQV_zz/h, where V_zz is the largest principal value in size of the electric field gradient at the nucleus, with the atoms at rest and no spin. η is that tensor's asymmetry, from 0 to 1, and near 1 the sign of C_Q means little. Q is 2.85783 for ²H, −25.58 for ¹⁷O, 772 for ¹¹⁵In, 107 for ⁷¹Ga and 122 for ⁶⁷Zn, in mb (Pyykkö, Mol. Phys. 116, 1328, 2018), the last good to 8%. The cores are frozen, so their polarisation is left out. The atoms described are any H, any hydroxyl's O, the nearest metal to any H on metal and, where electrons are trapped, the nearby metal or pair of metals whose spheres gain most s electrons in r²SCAN. Beside an H, those must also match the metals that hold the electrons in our DFT code. If that leaves no O or no metal, the most changed one is added, which is that within 4 Å whose 1s level the defect moves most, up or down. In, Ga and Zn count as bonded to O within 2.65, 2.35 and 2.5 Å, and to H within 2.45, 2.2 and 2.25, and H to O within 1.3.", "film's_making": "The film is modelled by 8 cubic, periodic and stoichiometric cells of 174 atoms, with no surface and no hydrogen of their own. A learned potential cooled each from a melt, at 10 K/ps from 1,900 to 700 K, at no pressure. r²SCAN relaxed the cells to zero pressure, though a cube keeps a shear stress of about 1 GPa, and aged them: it put a vacancy (neutral, and +2) or a proton at each O, or a hydride beside each metal atom, relaxed, undid that and relaxed again, and kept any form that was over 0.04 eV lower with no O–O or metal–metal bond. A wider search can still find lower ones. A sputtered or ALD film isn't made so, and its structure may differ.", "known_errors": "Against PySCF's r²SCAN with all electrons in 11 small molecules, the gradients at In, Ga and Zn were on average 10 to 12% too small with the usual potentials, and 2 to 4% with semicore ones, which free the next s and p shells. With either they were about 4% too small at O, and 3% too large at H. In four cells of amorphous InGaZnO₄, semicore potentials raised In's by 10%, Ga's by 9% and Zn's by 4%. No value here is corrected for that. In five defects' cells with the usual potentials, a cutoff of 600 eV or four k-points moved an element's in r²SCAN by under 1% on average. No larger cell was tried, and no second code has repeated a film.", "lab_check": "Against seven measured couplings of Zn, Ga and O in crystalline oxides and hydroxides, r²SCAN's median miss was 20%, which misses our bar of 15%, LAK's 20% and HSE06's 18%. r²SCAN's were 20 to 26% too small at three Ga, 43% at the one Zn, and up to 17% too large at three O. With semicore potentials, which we tried afterwards, its median miss was 18%. We found none at In or H, or in a film.", "series": "Quadrupole couplings: single H atoms in oxygen vacancies in amorphous In–Ga–Zn oxide (In:Ga:Zn = 2:3:1)", "cell": {"name": "cell 7, site 93", "atoms_with_no_defect": "In24 Ga36 Zn12 O102", "side_Å": 12.98, "film's_density_g/cm³": 5.81}, "charge": "+1", "hydrogen_is": "H on metal", "metals_about_the_vacant_site_in_the_perfect_film": "In3", "atoms_within_4_Å_of_the_defect_or_described_below,_by_their_numbers_in_this_cell,_xyz_in_Å": "the vacant site: 0.00 -0.06 0.06; H 173: 0.00 0.00 0.00; In 0: 0.75 -1.49 -1.07; In 3: -2.05 -0.03 -0.57; In 10: 1.82 1.56 0.02; O 128: -1.03 -1.06 -2.13; O 142: 2.30 0.18 -1.41; O 146: -2.32 -1.28 1.02; O 166: 0.20 -1.71 2.55; O 118: -2.29 1.94 0.07; O 165: 2.18 1.04 1.91; O 150: -0.41 -3.12 -0.01; Ga 58: -1.15 -2.55 1.58; O 141: 0.50 3.06 -0.50; Zn 69: 1.09 -0.05 3.13; O 102: 2.46 -2.27 -0.11; O 81: 0.47 1.47 -3.07; Ga 56: -1.35 3.19 -0.82; O 169: -1.75 1.69 2.98", "nuclei": [{"nucleus": "²H of atom 173", "is": "an H on metal", "neighbours_(and_how_many_O_each_metal_has)": "In at 1.98 Å (5 O), In at 2.13 Å (4 O), In at 2.40 Å (4 O); nearest O at 2.59 and 2.71 Å", "C_Q_MHz": {"r²SCAN": -0.025, "LAK": -0.027, "HSE06": -0.026}, "η": {"r²SCAN": 0.37, "LAK": 0.37, "HSE06": 0.38}}, {"nucleus": "¹⁷O of atom 128", "is": "the most changed O within 4 Å", "neighbours_(and_how_many_O_each_metal_has)": "Ga at 1.83 Å (4 O), In at 2.11 Å (5 O), In at 2.13 Å (4 O)", "from_the_defect_Å": 2.59, "in_the_perfect_film": "Ga at 1.81 Å (4 O), In at 2.11 Å (5 O), In at 2.18 Å (5 O)", "moved_from_there_Å": 0.2, "in_the_perfect_film_in_r²SCAN": {"C_Q_MHz": 4.6, "η": 0.71}, "C_Q_MHz": {"r²SCAN": 5.23, "LAK": 4.82, "HSE06": 5.48}, "η": {"r²SCAN": 0.56, "LAK": 0.6, "HSE06": 0.56}}, {"nucleus": "¹¹⁵In of atom 0", "is": "the nearest metal to an H on metal", "neighbours": "O at 2.11, 2.12, 2.17, 2.27 and 2.30 Å; H at 1.98 Å; nearest metal In at 3.18 Å", "from_the_defect_Å": 1.97, "in_the_perfect_film": "O at 2.08, 2.11, 2.13, 2.15 and 2.18 Å; nearest metal In at 3.18 Å", "moved_from_there_Å": 0.24, "in_the_perfect_film_in_r²SCAN": {"C_Q_MHz": 251, "η": 0.53}, "C_Q_MHz": {"r²SCAN": -208, "LAK": -205, "HSE06": -218}, "η": {"r²SCAN": 0.68, "LAK": 0.69, "HSE06": 0.67}}], "other_atoms_within_4_Å": {"columns": "the atom (and its neighbours), its distance from the defect in Å, C_Q in MHz in the perfect film in r²SCAN, the same here in r²SCAN, LAK and HSE06, and η here in r²SCAN", "rows": ["In 3 (4 O and 1 H, was 5 O) 2.13 109 108 107 113 0.41", "In 10 (4 O and 1 H, was 4 O) 2.40 -115 412 408 433 0.36", "O 142 (In2Ga, was InGaZn) 2.71 2.98 3.66 3.48 3.85 0.76", "O 146 (InGaZn) 2.79 5.13 5.30 4.82 5.56 0.41", "O 166 (Ga2Zn) 2.99 5.79 5.84 5.59 5.98 0.12", "O 118 (In2Ga) 3.00 6.21 6.37 5.94 6.62 0.17", "O 165 (In2Zn) 3.06 4.80 5.68 5.31 5.90 0.52", "O 150 (InGa2) 3.09 5.78 5.93 5.61 6.11 0.14", "Ga 58 (4 O) 3.14 14.9 -15.1 -15.0 -15.7 0.82", "O 141 (InGa2, was In2Ga2) 3.14 4.58 4.90 4.61 5.08 0.47", "Zn 69 (4 O) 3.25 25.2 26.3 26.8 26.7 0.83", "O 102 (In3Zn) 3.32 -2.46 -2.27 -2.09 -2.46 0.56", "O 81 (InGa2) 3.44 4.35 4.24 3.96 4.40 0.82", "Ga 56 (4 O) 3.56 -17.3 -17.3 -17.3 -18.1 0.21", "O 169 (InGa2) 3.82 -5.47 -5.42 -5.18 -5.58 0.94"]}, "run_times": ["r²SCAN ground state, with core levels and field gradients, in VASP, 2 runs (174 atoms): 748 to 876 s each on 16 vCPUs (AMD EPYC, Intel Xeon).", "LAK ground state, with core levels and field gradients, in VASP (174 atoms): 527 s on 16 vCPUs (Intel Xeon).", "HSE06 ground state, with core levels and field gradients, in VASP (174 atoms): 4,113 s on 16 vCPUs (Intel Xeon)."]}